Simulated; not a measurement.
{"material": "A free film of wurtzite (P6₃mc) GaN with (0001) faces, 6 layers of cations thick, in a 2×2 cell, at its crystal's own lattice, with 2 × (F⁻ added on the polarisation's positive face and H⁺ added on its negative one) in the cell", "series": ["A free film of a compound in the phase wurtzite (P6₃mc) with (0001) faces, 6 layers of cations thick, in a 2×2 cell, at its crystal's own lattice, with 2 × (F⁻ added on the polarisation's positive face and H⁺ added on its negative one) in the cell. What changes is the compound.", "A free film of wurtzite (P6₃mc) GaN with (0001) faces, 6 layers of cations thick, in a 2×2 cell, at its crystal's own lattice. What changes is what cancels the polarisation's bound charge.", "A free film of wurtzite (P6₃mc) GaN with (0001) faces, 6 layers of cations thick, in a 2×2 cell, at its crystal's own lattice, with n × (F⁻ added on the polarisation's positive face and H⁺ added on its negative one) in the cell. What changes is the number n."], "method": "Plane-wave PAW DFT in VASP 6.6.1, with static nuclei and a 600 eV cutoff, on a neutral periodic film of Ga24N24F2H2 with 14 Å of vacuum and a dipole correction. It was cut from the crystal's r²SCAN+rVV10 structure (indexed on a cell of 3.185, 3.185 and 5.188 Å at 90.0°, 90.0° and 120.0°), with a face of 6.369 × 6.369 Å at 60.0°. Energies are on a 3×3 k-mesh. There is no vibrational energy, substrate or electrode. The learned potential PET-MAD, with an electrostatic term of ours, relaxed 798 arrangements of a face on 1 cut of the crystal, with the inside held, and then 28 whole films. With its steps, r²SCAN+rVV10 relaxed 3 structures, and this is the lowest that keeps the phase. The others ended +0.00 and +0.06 eV from it. No larger cell was searched, and no other phase unless the film fell into it. Its cations were cut only as they can be in the face's smallest cell. Every atom was free, with no symmetry. The other functionals' values are single points on that structure and on its crystal's. By our own marks, a film keeps its phase if at most a twentieth of its middle layers' bonds break, as few are new, and as vectors they lie within 0.28 Å of the crystal's on average. A bond that moves by over 1.2 Å counts as broken.", "known_errors": ["We have no measured energy for this sort of ending.", "The crystals' ionisation energies in HSE06, one-shot or self-consistent, against 9 from photoemission on oxides and GaN: 7% off on average (our mark is 10%), and 3 are too large in size; the changes between them are 71% off (mark 50%), and 24 of 27 go the right way. This missed our marks.", "A search with twice the effort, from another seed, found a lower form, by over 0.02 J/m², in 3 of 34 films with an ending or moved ions that keep their phase. The largest gain was 0.09 J/m², or 8% of their mean surface energy.", "The records give the forms so found, but a film with no such start may have missed as much.", "With hydrogen on the faces, the levels depend on which of several nearly tied arrangements is lowest. In 33 of our first 94 watered films with several forms, those within 0.1 eV of each other differed by over 0.5 eV in the vacuum's step, and by up to 1.9 eV, or 30% of an ionisation energy.", "In PBEsol, Quantum ESPRESSO's energies for each area differ from VASP's by 1.1% on average, in 82 of our bare films.", "On average over the 22 of our bare GaN films that had both, one-shot HSE06 differs from self-consistent HSE06 by 0.2% in the energy for each area, +0.15 eV (+2.4%) in the ionisation energy and -0.00 eV (-0.1%) in the gap."], "doubts": ["Some of these results are doubtful; see the notes after them."], "thickness_at_the_crystal's_density_nm": 1.56, "r²SCAN+rVV10_phase": "Of the 48 bonds that its middle has as cut, it has broken 0, and it has made 0 new. As vectors they lie 0.09 Å from the crystal's. The coordination there is 3.9. So it keeps its phase.", "energies": {"about": "The film's energy over that of its crystal and the gases, for the area of its two faces, so it's their mean. The cell takes up 2 HF, as free molecules at 0 K.", "excess_energy_J_per_m2": {"r²SCAN+rVV10": 1.122, "r²SCAN": 0.945, "PBEsol": 0.914, "LDA": 0.934, "spread_as_percent_of_the_main_value": 19}, "the_compound's_usual_phase": "wurtzite (P6₃mc)", "the_film's_energy_over_that_phase's_crystal_and_the_gases_meV_per_cation": {"r²SCAN+rVV10": 205.0, "r²SCAN": 172.6, "PBEsol": 167.0, "LDA": 170.6}, "energy_of_the_change_from_the_bare_film_eV": {"for": "each pair of charges", "r²SCAN+rVV10": -5.228, "r²SCAN": -5.157, "PBEsol": -4.759, "LDA": -5.019, "methods_agree_on_the_sign": "yes"}}, "r²SCAN+rVV10_stress": {"about": "The film's stress beyond its crystal's, as the mean of its two faces. It's positive where a face would shrink, and x is along the cell's first axis.", "excess_stress_N_per_m": {"xx": -2.32, "yy": -1.88, "xy": -0.33}}, "r²SCAN+rVV10_polarisation": {"the_crystal's_bound_charge_by_formal_charges": "2.96 e on each face of the cell (135 μC/cm²), positive on the top", "opposite_charge_of_the_moved_ions_e": 2, "cations'_mean_shift_against_the_anions_along_x_y_and_the_normal_A": {"in_the_crystal": [0.0, 0.0, 0.64], "in_the_film's_middle": [0.0, 0.0, 0.546]}, "about_that_shift": "The film's is the crystal's, plus the mean change in each middle cation's offset from the centre of the 5 anions that are its nearest in the unstrained crystal.", "that_shift_in_the_middle_along_the_crystal's_as_percent_of_it": 85}, "levels_eV": {"the_top's_vacuum_over_the_bottom's": {"r²SCAN+rVV10": -0.89, "r²SCAN": -0.89, "PBEsol": -0.59, "LDA": -0.56}, "a_triplet's_energy_over_this_state_in_r²SCAN+rVV10": "about 2.1. "}, "r²SCAN+rVV10_structure": {"about": "Coordinations are Hoppe's effective ones, with their weighted bond lengths. An anion's charge is Bader's, with its hydrogens'. A face's anions are those down to 1.2 Å under its outer layer of cations.", "space_group_within_0.05_A": "P1", "its_cut_leaves_two_like_faces": false, "the_crystal": {"coordination": 4.0, "bond_A": 1.949, "bader_charge_e": 1.62, "anions": ["8 N on 4 cations at 1.95 Å, -1.62 e"]}, "layers_of_cations_from_the_top": {"coordination": [3.6, 3.8, 3.9, 3.9, 3.9, 3.8], "bond_A": [1.916, 1.933, 1.939, 1.939, 1.939, 1.922], "bader_charge_e": [1.67, 1.61, 1.63, 1.63, 1.63, 1.64]}, "spacings_between_them_A": [2.585, 2.581, 2.579, 2.578, 2.581], "their_changes_from_the_crystal's_percent": [-0.4, -0.5, -0.6, -0.6, -0.5], "each_face's_anions_and_any_foreign_ones_inside": {"top": ["1 F on 1 cation at 1.79 Å, -0.76 e", "1 F on 2 cations at 2.06 Å, -0.77 e", "1 N on 3 cations at 1.94 Å, -1.54 e", "3 N on 4 cations at 1.93 Å, -1.60 e"], "bottom": ["2 N on 3 cations at 1.86 Å, -1.56 e", "2 NH on 3 cations at 1.95 Å, -1.08 e"]}, "cell_A": [[6.369, 0.0, 0.0], [3.185, 5.516, 0.0], [0.0, 0.0, 30.3]], "fractional_positions": {"F": "0.3339 0.3327 0.7683; 0.0279 0.0284 0.7543", "Ga": "0.3091 0.8492 0.7100; 0.8491 0.3092 0.7100; 0.3344 0.3343 0.7094; 0.8318 0.8321 0.7048; 0.6635 0.6637 0.6236; 0.1676 0.6643 0.6234; 0.6641 0.1678 0.6233; 0.1682 0.1684 0.6227; 0.8323 0.8320 0.5383; 0.3330 0.8325 0.5381; 0.8325 0.3334 0.5381; 0.3330 0.3337 0.5377; 0.1665 0.1653 0.4533; 0.6671 0.1649 0.4532; 0.1651 0.6678 0.4527; 0.6656 0.6673 0.4526; 0.3320 0.3346 0.3688; 0.8320 0.3346 0.3688; 0.3332 0.8321 0.3669; 0.8332 0.8320 0.3669; 0.1702 0.1582 0.2834; 0.6702 0.1582 0.2834; 0.1605 0.6777 0.2819; 0.6604 0.6777 0.2819", "N": "0.6597 0.6598 0.7013; 0.1651 0.6657 0.6898; 0.6656 0.1652 0.6898; 0.1717 0.1718 0.6874; 0.8309 0.8309 0.6064; 0.3330 0.8326 0.6053; 0.8325 0.3332 0.6053; 0.3339 0.3343 0.6038; 0.1661 0.1661 0.5202; 0.6673 0.1651 0.5202; 0.1649 0.6676 0.5199; 0.6659 0.6663 0.5198; 0.3331 0.3326 0.4354; 0.8330 0.3325 0.4353; 0.3324 0.8336 0.4345; 0.8323 0.8335 0.4344; 0.1673 0.6640 0.3500; 0.6672 0.6640 0.3500; 0.1647 0.1694 0.3497; 0.6645 0.1694 0.3497; 0.8324 0.8338 0.2672; 0.3324 0.8339 0.2672; 0.8319 0.3348 0.2654; 0.3319 0.3349 0.2654", "H": "0.8341 0.3306 0.2317; 0.3339 0.3307 0.2317"}}, "notes_on_the_results": {"doubts": ["The gap of the film is closed in r²SCAN+rVV10, so electrons may have moved between its faces or into empty states. Its k-mesh is then too coarse, so its energies and the vacuum's step are unsure, and no band edge is given.", "By formal charges, the crystal's polarisation and any moved ions leave over 11 μC/cm² on each face. So its energy and stress include those of the field and the changed polarisation throughout it, and aren't its faces' own."]}, "run_times": ["a crystal's r²SCAN+rVV10 relaxation in VASP, with steps from PET-MAD (4 atoms): 391 s on 8 vCPUs (AMD EPYC).", "a search of the faces with the learned potential PET-MAD, 5 runs (12 to 52 atoms): 56 to 223 s each on 16 vCPUs (AMD EPYC, Intel Xeon).", "a film's r²SCAN+rVV10 relaxation in VASP, with steps from PET-MAD, 7 runs (52 atoms): 1,243 to 4,988 s each on 16 vCPUs (AMD EPYC, Intel Xeon).", "relaxations with the learned potential PET-MAD, 2 runs (12 to 52 atoms): 22 to 34 s each on 8 vCPUs (AMD EPYC).", "a film's single points in VASP, in r²SCAN+rVV10, r²SCAN, PBEsol and the LDA, with Bader's charges by critic2 (52 atoms): 3,265 s on 16 vCPUs (AMD EPYC).", "a film's r²SCAN+rVV10 single point in VASP, as a triplet (52 atoms): 2,929 s on 16 vCPUs (AMD EPYC).", "a crystal's single points in VASP, in r²SCAN+rVV10, r²SCAN, PBEsol and the LDA, with Bader's charges by critic2 (16 atoms): 402 s on 16 vCPUs (AMD EPYC).", "a crystal's single points in VASP, in r²SCAN+rVV10, r²SCAN, PBEsol and the LDA, with Bader's charges by critic2, 2 runs (4 atoms): 160 to 286 s each on 8 vCPUs (AMD EPYC).", "a film's r²SCAN+rVV10 relaxation in VASP, with steps from PET-MAD, 3 runs (12 atoms): 466 to 2,249 s each on 8 vCPUs (AMD EPYC, Intel Xeon).", "a film's single points in VASP, in r²SCAN+rVV10, r²SCAN, PBEsol and the LDA, with Bader's charges by critic2 (12 atoms): 1,601 s on 8 vCPUs (AMD EPYC).", "a film's r²SCAN+rVV10 single point in VASP, as a triplet (12 atoms): 935 s on 8 vCPUs (AMD EPYC).", "a molecule's r²SCAN+rVV10 relaxation in VASP, and its single points in the other functionals (2 atoms): 496 s on 16 vCPUs (AMD EPYC).", "a crystal's one-shot HSE06 single point in VASP, after one in r²SCAN+rVV10 (4 atoms): 320 s on 8 vCPUs (AMD EPYC).", "a crystal's one-shot HSE06 single point in VASP, after one in r²SCAN+rVV10 (16 atoms): 633 s on 16 vCPUs (AMD EPYC)."]}